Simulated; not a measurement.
{"formula": "CeMoO4Br", "space_group": "Pc", "property": "effective masses", "method": {"name": "r²SCAN+U without spin–orbit coupling or phonons, as the bare bands' conductivity masses, averaged over each edge's carriers at 300 K", "program": "The DFT code and BoltzTraP2 26.3.1"}, "notes": ["A carrier's mass is the harmonic mean over directions.", "The distance to the next band is the least at one k-point, among the states within 0.1 eV of the edge.", "A density-of-states mass is that of one band with both spins which would hold as many carriers.", "The moments are held in their order, which a real crystal may have lost at 300 K. Another order, even of nearly the same energy, can halve or double a heavy mass.", "Values are capped at 50 mₑ. A heavier mass is only rough, and the interpolation's noise can make it far too light.", "These masses can depend strongly on the U, and with the same U two codes differed by a quarter in one of our tests. Real carriers in such a crystal may hop as small polarons, which are left out.", "Coordinates of k are in the reciprocal axes of the conventional cell.", "The remaining notes are on the crystal's structure and ground state.", "In our tests on UO₂, CeO₂ and CeF₃, the gap in r²SCAN+U was about 1 to 3 eV too narrow (against the measured gaps in Chen and Kaltsoyannis, J. Phys. Chem. C 126, 11426, 2022; Lukens et al., Chemical Science, 2023; and Itoh et al., Journal of Luminescence, 2009).", "r²SCAN+U can choose the wrong magnetic order, or give one to a crystal that really has none."], "caution": "Some of these results are doubtful; see the notes after them.", "structure": {"cell": {"a": 9.816, "b": 5.876, "c": 7.992, "beta": 90.03}, "sites": [["Ce", "2a", 0, 0.0495, 0], ["Ce", "2a", 0.4381, 0.4497, 0.2486], ["Mo", "2a", 0.5789, 0.0026, 0.0331], ["Mo", "2a", 0.8594, 0.494, 0.783], ["O", "2a", 0.4916, 0.2686, 0.522], ["O", "2a", 0.496, 0.2623, 0.9689], ["O", "2a", 0.5671, 0.063, 0.2499], ["O", "2a", 0.6843, 0.5072, 0.2435], ["O", "2a", 0.754, 0.0143, 0.4959], ["O", "2a", 0.8706, 0.4353, 0.0002], ["O", "2a", 0.943, 0.2317, 0.2725], ["O", "2a", 0.9464, 0.2377, 0.7199], ["Br", "2a", 0.1927, 0.4958, 0.9973], ["Br", "2a", 0.2455, 0.0024, 0.2478]], "relaxed_in": "r²SCAN+U (U = 1 eV on Ce and 2.7 eV on Mo)", "starting_structure": "a measured one from the Crystallography Open Database"}, "values": {"electron_mass_mₑ": 4.6, "electron_masses_by_direction_mₑ": {"along c": 2.0, "along b": 6.2, "along a": "over 50"}, "electron_density_of_states_mass_mₑ": 6.9, "effective_density_of_conduction_states_at_300_K_per_cm3": 4.5e+20, "conduction_bottom_at": "Γ", "distance_to_the_next_conduction_band_of_its_spin_eV": 0.01, "distance_to_the_conduction_bottom_of_the_other_spin_eV": 0.0, "hole_mass_mₑ": "over 50", "hole_masses_by_direction_mₑ": {"at 3° from the normal to the ab plane": "over 50", "at 3° from a": "over 50", "along b": "over 50"}, "hole_density_of_states_mass_mₑ": 17, "effective_density_of_valence_states_at_300_K_per_cm3": 1.7e+21, "valence_top_at": "near k = (0.5, 0.18, 0)", "distance_to_the_next_valence_band_of_its_spin_eV": 0.0, "distance_to_the_valence_top_of_the_other_spin_eV": 0.82}, "ground_state": {"method": "r²SCAN+U", "program": "dft", "energy_above_hull_meV_per_atom": 0, "magnetic_order": "ferromagnetic", "kind_of_order_is_decided_in_this_method": false}, "notes_on_the_results": {"notes": ["The conduction band comes within 0.02 eV of its bottom at the zone-boundary point k = (0.5, 0, 0) too.", "Electrons, whose edge lies at Γ: 2.04 mₑ along c, 6.17 along b and 390 along a, with a harmonic mean of 4.58. Their band comes within 0.02 eV of that edge at the zone-boundary point k = (0.5, 0, 0), where the gap counts as direct. Their density-of-states mass, that of one band with both spins which would hold as many carriers as all their valleys do, is 6.85 mₑ. At the edge's own wavevector, the next band of its spin lies 0.06 eV higher. Among the states within 0.1 eV of the edge, that vertical distance falls to about 0.01 eV. The other spin's edge lies at about the same level.", "The valence band comes within 0.02 eV of its top at the zone-boundary point k = (0.5, 0, 0) too.", "Holes, whose edge lies at a point near k = (0.5, 0.18, 0): 65 mₑ at 3° from the normal to the ab plane, 99 at 3° from a and 100 along b, with a harmonic mean of 85. Their band comes within 0.02 eV of that edge at the zone-boundary point k = (0.5, 0, 0), where the gap counts as direct. Their density-of-states mass, that of one band with both spins which would hold as many carriers as all their valleys do, is 16.7 mₑ. At the edge's own wavevector, the next band of its spin lies 0.05 eV lower. Among the states within 0.1 eV of the edge, that vertical distance falls to zero. The other spin's edge lies about 0.82 eV lower.", "HSE06 puts the valence top at zone-boundary point k = (0.5, 0, 0), so the holes' masses may differ from these.", "The gap of these bands, 1.36 eV, is well under HSE06's, 2.69, so their edges may be other states than the real ones, or have other shapes.", "The conduction band may be cerium's 4f, which r²SCAN misplaces.", "The remaining notes are on the crystal's structure and ground state.", "One compound that might be among its lowest competing phases, CeMo₁₆O₄₄ (space group R-3, with 61 atoms in its primitive cell), went uncalculated, so the energy above the hull may be too low.", "The magnetic order is undecided, since the lowest states are too close to rank with confidence."], "on_the_method": {"known_error": "We have no test on magnets or on bands as narrow as its electrons' and holes', whose masses depend strongly on the functional and the U, and whose real carriers often hop as small polarons."}}, "run_times": {"this_property": ["r²SCAN+U single point with band energies, 6 runs (28 atoms, 90 k-points, spin-polarised): from 5.2 min (bands at 1 k-point) to 12 min (bands at 248 k-points) on 16 vCPUs (AMD EPYC), summing to 51 min.", "BoltzTraP2, band interpolation and Boltzmann transport (28 atoms, 18 bands, 487 irreducible k-points): 8 s on 4 vCPUs (AMD EPYC).", "Together these used 14 vCPU-hours."]}}